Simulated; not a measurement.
{"formula": "ScWN3", "space_group": "P2_1/m", "property": "point defect", "of": {"defect": "Nb on W's site"}, "method": {"name": "DD-RSH-CAM supercell at one k-point, with the atoms held where r²SCAN left them after a search in PBEsol, and corrected for its size", "program": "VASP 6.6.1, with our DFT code for the band gap and the permittivities, and pydefect 0.10.1 for the correction", "known_error": "Four deep acceptors' levels were 0.4 to 1.2 eV deeper than measured."}, "notes": ["Charges from +3 to −1 were calculated, in a supercell of 80 atoms whose images lie 10.6 Å apart. There, at one mean-value k-point, away from Γ, VASP relaxed 16 defect structures with PBEsol, and then, with r²SCAN, the best at each charge that the defect held. A relaxation stops, often at its first step in the second functional, once it is predicted to gain under 4 meV more in the first or 8 meV in the second, and that gain is counted. One that runs out of steps may have up to 50 meV left. The size correction (after Kumagai and Oba) uses a static permittivity of 14 to 24 by axis.", "Where Nb has a partly filled d or f shell, its levels are less sure, since its structures and spins come from semilocal functionals, and a hybrid too can misplace such a shell.", "This Nb has no valence electron left to give once the defect's charge is −1, so at +3 the further holes are on the host's atoms. Only the nearest neighbours are listed, so longer bonds may be left out.", "The remaining notes are on the crystal's structure and ground state.", "The gap in r²SCAN is typically 20 to 30% too narrow, by our tests."], "caution": "Some of these results are doubtful; see the notes after them.", "values": {"host_band_gap_eV": 2.9, "stable_charges": [3, -1], "transition_levels": [{"charges": "+3/-1", "above_valence_band_eV": 0.96, "below_conduction_band_eV": 1.94}]}, "structure": {"cell": {"a": 5.319, "b": 3.466, "c": 7.907, "beta": 107.91}, "sites": [["Sc", "2e", 0.0291, 0.25, 0.3276], ["W", "2e", 0.4823, 0.25, 0.8165], ["N", "2e", 0.2062, 0.25, 0.606], ["N", "2e", 0.6291, 0.25, 0.1129], ["N", "2e", 0.783, 0.25, 0.759]], "relaxed_in": "r²SCAN", "starting_structure": "a calculated one from the Open Quantum Materials Database"}, "ground_state": {"method": "r²SCAN", "program": "our DFT code", "energy_above_hull_meV_per_atom": 4, "magnetic_order": "none"}, "notes_on_the_results": {"notes": ["VASP then ran DD-RSH-CAM on six of the defect's structures and on the perfect cell, with the atoms held. Those are the states that were stable in r²SCAN or might become so, with any other spin that lay lowest in PBEsol but that neither of the two could hold, and the hybrid hasn't tested any other charge. The valence-band top is the perfect cell's highest level, moved by r²SCAN's step from its k-point to the true top, and the gap of 2.9 eV is DD-RSH-CAM's by our DFT code. These values leave out spin–orbit coupling, which hardly changes the ground state's gap. DD-RSH-CAM's share of exact exchange falls from 100% at short range to 13% at long range, which is the inverse of the crystal's electronic permittivity, and is half way between at 0.4 Å. Where a band edge is made of d levels whose shell isn't full, DD-RSH-CAM's gap can be far too wide: by 1 to 3 eV in the monoxides from MnO to NiO (Liu et al., 2020, J. Phys.: Condens. Matter 32, 015502). In our tests it is 0.7 eV too wide in TiO₂, whose shell is empty, and in LiCoO₂, whose cobalt has no moment, it is 6.5 eV where HSE06 gives 4.2.", "As the Fermi level rises through the gap, the defect's charge goes from +3 to −1. (+3/−1) lies 0.96 eV above the valence-band top and 1.94 eV below the conduction-band bottom. It takes more than one electron at once (negative U), and there the charge +2 lies 0.14 eV higher, +1 lies 1.03 eV higher and 0 lies 0.30 eV higher.", "Counting from the valence-band top, the study from r²SCAN's energies, in HSE06's gap of 2.6 eV, has (+3/−1) at 0.70 eV. That puts (+3/−1) 1.88 eV below HSE06's conduction-band bottom.", "At a charge of −1, it has 5 N at 1.86 to 2.24 Å, where W had 5 N at 1.79 to 2.23 Å. At a charge of +3, it has 5 N at 1.92 to 2.18 Å, where W had 5 N at 1.79 to 2.23 Å, and lies 0.3 Å off the site, and 2 N atoms have moved 1.0 to 1.1 Å off their sites, and two N have formed a bond of 1.25 Å.", "At a charge of +3, DD-RSH-CAM leaves a force of 2.1 eV/Å, net of any in the perfect cell, on an atom, so that state might gain up to some tenths of an eV by relaxing."]}, "run_times": {"this_property": ["Our DFT code, r²SCAN DFPT permittivity and Born charges with their ground state (10 atoms, 120 k-points, further k-points of its own for the field's response): 16 s on 16 vCPUs (AMD EPYC).", "Our DFT code, RPA@r²SCAN dielectric matrix at one q-point with its ground state (10 atoms, 4 k-points, 1,245 empty bands, 150 eV screening cutoff): 15 s on 16 vCPUs (AMD EPYC).", "Our DFT code, DD-RSH-CAM single point (10 atoms, 72 k-points): 45 s on 16 vCPUs (AMD EPYC).", "Our DFT code, DD-RSH-CAM's screened stand-in single point with band energies (10 atoms, 72 k-points, bands at 4 k-points): 67 s on 16 vCPUs (Intel Xeon).", "Our DFT code, r²SCAN single point (10 atoms, 72 k-points): 7 s on 4 vCPUs (AMD EPYC).", "Our DFT code, HSE06 single point with band energies (10 atoms, 72 k-points, bands at 4 k-points): 72 s on 16 vCPUs (AMD EPYC).", "Our DFT code, r²SCAN single point with band energies (10 atoms, 150 k-points, bands at 4 k-points): 8 s on 4 vCPUs (AMD EPYC).", "Our DFT code, r²SCAN DFPT Γ-point phonons, permittivity and Born charges with their ground state (10 atoms, 120 k-points, further k-points of its own for the field's response): 31 s on 16 vCPUs (AMD EPYC).", "pydefect, finite-size charge corrections, 28 runs: 2 to 4 s each on 4 vCPUs, summing to 79 s.", "Its runs, timed or not, include those on the perfect crystal, and the semilocal search for the defect's structures."]}}